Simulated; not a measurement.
{"formula": "Y2Pt4AlSi3", "space_group": "P-4m2", "property": "plasma frequency and Fermi velocity", "method": {"name": "r²SCAN", "program": "The DFT code and BoltzTraP2 26.3.1", "known_error": "In our tests on 28 metals, its plasma frequencies missed the measured ones by 13% in the median and were mostly too high, most of all in the magnets Fe and FeSn, at 1.7 and 2.6 times the measured."}, "notes": ["BoltzTraP2 interpolated the bands from 1904 irreducible k-points. The sums over the Fermi surface are at 300 K, without spin–orbit coupling. The plasma frequency is Drude's, unscreened. All electrons are taken to have one mean free path λ, which isn't calculated. Correlations that make electrons heavier are left out."], "values": {"plasma_frequency_eV": 4.75, "rms_fermi_velocity_1e5_m_per_s": 5.58, "resistivity_times_mean_free_path_1e-16_ohm_m2": 12.7, "lowest_plasma_frequency_eV": 3.46, "highest_plasma_frequency_eV": 5.28, "resistivity_times_mean_free_path_along_best_axis_1e-16_ohm_m2": 10.3, "resistivity_times_mean_free_path_along_worst_axis_1e-16_ohm_m2": 24.3}, "structure": {"cell": {"a": 4.151, "c": 10.083}, "sites": [["Y", "2g", 0, 0.5, 0.2492], ["Pt", "1a", 0, 0, 0], ["Pt", "1b", 0.5, 0.5, 0], ["Pt", "2g", 0, 0.5, 0.6342], ["Al", "1c", 0.5, 0.5, 0.5], ["Si", "1d", 0, 0, 0.5], ["Si", "2g", 0, 0.5, 0.868]], "relaxed_in": "r²SCAN", "starting_structure": "a calculated one from the Alexandria database"}, "ground_state": {"method": "r²SCAN", "program": "dft", "energy_above_hull_meV_per_atom": 0, "magnetic_order": "none"}, "notes_on_the_results": {"notes": ["The plasma frequency is 5.28 eV in the ab plane and 3.46 along c, with a root mean square of 4.75. On their own k-mesh, these sums have 0.48 states per eV and atom at the Fermi level.", "The resistivity times λ is 10.3 × 10⁻¹⁶ Ω m² in the ab plane and 24.3 along c, with a harmonic mean of 12.7."]}, "run_times": {"this_property": ["r²SCAN single point with band energies (10 atoms, 256 k-points, bands at 56 k-points): 27 s on 4 vCPUs (AMD EPYC).", "r²SCAN single point with band energies, 9 runs (10 atoms, 256 k-points): from 12 s (bands at 126 k-points) to 38 s (bands at 952 k-points) on 16 vCPUs (AMD EPYC), summing to 4.1 min.", "BoltzTraP2, band interpolation and Boltzmann transport, 5 runs (10 atoms, 7 bands): from 6 s (126 irreducible k-points) to 38 s (1,904 irreducible k-points) on 4 vCPUs (AMD EPYC), summing to 69 s.", "Together these used 72 vCPU-minutes."]}}